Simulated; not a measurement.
{"formula": "ZnGaSn2", "space_group": "P4/mmm", "property": "Bader charges", "method": {"name": "r²SCAN, with Bader's analysis of the density", "program": "our DFT code", "known_error": "In our tests on over 100 crystals, our DFT code's and VASP's mean charges of an element differed by 0.01 e in the median, and by about 0.3 e at most, in perchlorates, where our DFT code's match a calculation with all the electrons."}, "notes": ["A Bader charge is not an oxidation state: in a salt it's usually smaller, and in an alloy it also counts how the atoms share the space.", "Our own script averages the atoms' charges, and gives any maximum of the density on a bond between two like atoms of a non-metal or metalloid to those atoms.", "Electrons between the atoms, as in an electride, count as an atom's unless the density has a maximum there.", "The values leave out spin–orbit coupling.", "The remaining notes are on the crystal's structure and ground state.", "r²SCAN puts grey tin, the reference for Sn, about 0.1 eV per atom too far below white tin, the metal (against the real difference in Mehl et al., arXiv:2010.07168). So a metal's formation energy can be about 0.1 eV too high for each Sn atom, as our fit to measured intermetallics also finds, with a wide scatter. That changes its energy above the hull only where elemental Sn is a competing phase."], "values": {"mean_charges_e": {"Zn": 0.04, "Ga": -0.03, "Sn": 0.0}, "mean_basin_volumes_Å3": {"Zn": 18.0, "Ga": 19.9, "Sn": 25.1}}, "structure": {"cell": {"a": 4.672, "c": 4.035}, "sites": [["Zn", "1a", 0, 0, 0], ["Ga", "1c", 0.5, 0.5, 0], ["Sn", "2e", 0, 0.5, 0.5]], "relaxed_in": "r²SCAN", "starting_structure": "a calculated one from the Alexandria database"}, "ground_state": {"method": "r²SCAN", "program": "our DFT code", "energy_above_hull_meV_per_atom": 245, "magnetic_order": "none"}, "run_times": {"this_property": ["Our DFT code, r²SCAN single point with Bader charges (4 atoms, 2,420 k-points): 12 s on 4 vCPUs (AMD EPYC)."]}}